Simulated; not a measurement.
{"formula": "ZnS", "space_group": "P3m1", "property": "large polarons", "method": {"name": "r²SCAN, by Fröhlich's model and Feynman's solution of it, from the band masses, the Born charges and the vibrations at Γ", "program": "dft", "known_error": "In our tests on six simple semiconductors and halides, the electrons' coupling lay within 20% of the value that follows from measurements in five (listed by Devreese, arXiv:cond-mat/0004497) and was half of it in CuCl (whose measured phonon we took from memory), and holes, edges of d or f bands and compounds of Pb, Bi or Po weren't tested."}, "notes": ["Masses are in electron masses, at the polar phonons' energy from each band edge, and α is the Fröhlich coupling. The model leaves out short-range forces, which can trap a carrier whatever its α.", "The remaining notes are on the crystal's structure and ground state.", "The gap in r²SCAN is typically 20 to 30% too narrow, by our tests."], "caution": "Some of these results are doubtful; see the notes after them.", "values": {"electron_frohlich_coupling": 0.528, "electron_polaron_binding_meV": 23, "electron_polaron_mass_m_e": 0.22, "hole_frohlich_coupling": null, "hole_polaron_binding_meV": null, "hole_polaron_mass_m_e": null, "mean_longitudinal_polar_phonon_meV": 42}, "structure": {"cell": {"a": 3.811, "c": 49.799}, "sites": [["Zn", "1a", 0, 0, 0], ["Zn", "1a", 0, 0, 0.1251], ["Zn", "1a", 0, 0, 0.2503], ["Zn", "1a", 0, 0, 0.4377], ["Zn", "1a", 0, 0, 0.6252], ["Zn", "1a", 0, 0, 0.8126], ["Zn", "1b", "1/3", "2/3", 0.0626], ["Zn", "1b", "1/3", "2/3", 0.3127], ["Zn", "1b", "1/3", "2/3", 0.5002], ["Zn", "1b", "1/3", "2/3", 0.6876], ["Zn", "1b", "1/3", "2/3", 0.8751], ["Zn", "1c", "2/3", "1/3", 0.1877], ["Zn", "1c", "2/3", "1/3", 0.3752], ["Zn", "1c", "2/3", "1/3", 0.5627], ["Zn", "1c", "2/3", "1/3", 0.7501], ["Zn", "1c", "2/3", "1/3", 0.9375], ["S", "1a", 0, 0, 0.0469], ["S", "1a", 0, 0, 0.172], ["S", "1a", 0, 0, 0.2971], ["S", "1a", 0, 0, 0.4846], ["S", "1a", 0, 0, 0.672], ["S", "1a", 0, 0, 0.8594], ["S", "1b", "1/3", "2/3", 0.1095], ["S", "1b", "1/3", "2/3", 0.3596], ["S", "1b", "1/3", "2/3", 0.547], ["S", "1b", "1/3", "2/3", 0.7345], ["S", "1b", "1/3", "2/3", 0.9219], ["S", "1c", "2/3", "1/3", 0.2346], ["S", "1c", "2/3", "1/3", 0.4221], ["S", "1c", "2/3", "1/3", 0.6095], ["S", "1c", "2/3", "1/3", 0.797], ["S", "1c", "2/3", "1/3", 0.9844]], "relaxed_in": "r²SCAN", "starting_structure": "a calculated one from the Materials Project"}, "ground_state": {"method": "r²SCAN", "program": "dft", "energy_above_hull_meV_per_atom": 0, "magnetic_order": "none"}, "notes_on_the_results": {"notes": ["ε∞ is 5.43 and ε₀ is 8.51, and 1/ε∞ − 1/ε₀, as a mean over directions, is 0.0668. The longitudinal polar modes that screen most lie at about 42 meV.", "Electrons, at Γ: the conductivity mass is 0.20, and α uses ⟨√m⟩² = 0.19. Summed over the polar modes, α is 0.53, and with a mean phonon of 42 meV the length √(ħ/2mω) is 21.5 Å. The polaron is bound by 22.5 meV, and its mass is 0.22.", "Holes, at Γ: by our interpolation, one of their bands is flat, or curves the other way, in some direction, so no mass is given, and the model isn't applied.", "Each band within 0.12 eV of an edge is calculated out to 0.4 Å⁻¹ from it, and interpolated smoothly between the calculated directions. The conductivity mass is from the carriers' mean squared speed in those bands, by Boltzmann's weights. Their kT is set to two fifths of the phonons' energy, so that a parabolic band's current would be carried at that energy.", "For the coupling and the range of masses, a band is taken as a parabola in each direction, which understates α and the polaron's mass where it flattens further out. Where it doesn't reach the phonons' energy, the parabola is fitted where it comes nearest to that, and is rough. In the coupling, a split-off band counts by its Boltzmann factor at 300 K, or is left out if it's over 0.04 eV away and flat in some direction. A polaron's mass is the conductivity mass times the factor that Feynman's whole solution gives for the ellipsoid that best fits its band.", "The lowest vibration at Γ, at 18 cm⁻¹, is too near zero to tell whether the crystal would distort."]}, "run_times": {"this_property": ["r²SCAN DFPT Γ-point phonons, permittivity and Born charges with their ground state (32 atoms, 49 k-points, further k-points of its own for the field's response): 5.5 min on 16 vCPUs (Intel Xeon).", "r²SCAN single point with band energies (32 atoms, 36 k-points, bands at 56 k-points): 72 s on 16 vCPUs (Intel Xeon).", "r²SCAN single point with band energies (32 atoms, 36 k-points, bands at 169 k-points): 2.2 min on 16 vCPUs (Intel Xeon).", "Together these used 2.4 vCPU-hours."]}}